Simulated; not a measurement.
{"formula": "Ba2(BO3)Br", "space_group": "P-3m1", "property": "point defect", "of": {"defect": "F on O's site"}, "method": {"name": "HSE06 supercell at one k-point, with the atoms held where r²SCAN left them after a search in PBEsol, and corrected for its size", "program": "VASP 6.6.1, with our DFT code for the band gap and the permittivities, and pydefect 0.10.1 for the correction"}, "notes": ["Charges from +1 to −1 were calculated, in a supercell of 56 atoms whose images lie 11.1 Å apart. There, at one mean-value k-point, away from Γ, VASP relaxed ten defect structures with PBEsol, and then, with r²SCAN, the best at each charge that the defect held. A relaxation stops, often at its first step in the second functional, once it is predicted to gain under 4 meV more in the first or 8 meV in the second, and that gain is counted. One that runs out of steps may have up to 50 meV left. The size correction (after Kumagai and Oba) uses a static permittivity of 7.5 to 9.5 by axis.", "Only the nearest neighbours are listed, so longer bonds may be left out.", "The remaining notes are on the crystal's structure and ground state.", "The gap in r²SCAN is typically 20 to 30% too narrow, by our tests."], "caution": "Some of these results are doubtful; see the notes after them.", "values": {"host_band_gap_eV": 4.89, "stable_charges": null, "transition_levels": [{"charges": "+1/-1", "above_valence_band_eV": null, "below_conduction_band_eV": null}]}, "structure": {"cell": {"a": 5.527, "c": 11.089}, "sites": [["Ba", "2d", "1/3", "2/3", 0.0733], ["Ba", "2d", "1/3", "2/3", 0.7019], ["B", "2c", 0, 0, 0.1322], ["O", "6i", 0.1449, 0.8551, 0.8681], ["Br", "2d", "1/3", "2/3", 0.3874]], "relaxed_in": "r²SCAN", "starting_structure": "a calculated one from the Open Quantum Materials Database"}, "ground_state": {"method": "r²SCAN", "program": "our DFT code", "energy_above_hull_meV_per_atom": 0, "magnetic_order": "none"}, "notes_on_the_results": {"notes": ["VASP then ran HSE06 on three of the defect's structures and on the perfect cell, with the atoms held. Those are the states that were stable in r²SCAN or might become so, and the hybrid hasn't tested any other charge. The valence-band top is the perfect cell's highest level, moved by r²SCAN's step from its k-point to the true top, and the gap of 4.9 eV is HSE06's by our DFT code.", "As the Fermi level rises through the gap, the defect's charge seems to go from +1 to −1. (+1/−1) isn't settled: at a charge of 0, the study in r²SCAN, with self-interaction taken out, traps its electron, and the hybrid binds it less than that study does, and by under 0.6 eV if at all, on a structure from that study. Whatever that state's energy, the charges +1 and −1 cross 4.62 eV above the valence-band top and 0.27 eV below the conduction-band bottom, so the donor level is at least that deep. The charge of −1 may not be stable at all, since the state at a charge of 0 may lie lower.", "Counting from the valence-band top, the study from r²SCAN's energies, in the same gap, has (+1/0) at 3.79 eV. That study's energy at a charge of 0 isn't plain r²SCAN's, whose self-interaction tends to spread a carrier. The trapped electron's energy is taken from its orbital, as calculated in the same structure without that carrier.", "At a charge of +1, it has 1 B at 1.50 Å, where O had 1 B at 1.39 Å. At a charge of −1, it has 1 B at 2.28 Å and 4 Ba at 2.47 to 2.80 Å, where O had 1 B at 1.39 Å and 4 Ba at 2.58 to 2.90 Å, and lies 0.4 Å off the site, and one B atom has moved 0.8 Å away from the defect's site.", "With self-interaction taken out, the study in r²SCAN traps an electron 1.10 eV from the conduction-band bottom, at a charge of 0. Methods can differ by half an eV or more on such a carrier, even on one structure.", "These further numbers aren't settled. A state at a charge of 0 isn't counted, since a carrier is bound less than in r²SCAN with its self-interaction taken out. If it is counted, then by HSE06's own states, at +1, 0 and −1, the metastable (+1/0) lies 0.17 eV below the conduction-band bottom.", "No starting structure put a second electron into the first one's distortion, so a state with two may lie lower than any here, which would deepen its level or add one.", "HSE06 often makes so wide a gap too narrow, by a few tenths of an eV or, in the widest, by over 2 eV, so levels may lie further from one edge or both than is given, and one just inside the true gap may be missed."], "on_the_method": {"known_error": "Twenty donors' levels were 0.13 eV from measured ones on average, but the eight deeper than 0.1 eV were 0.3 off and the worst 1.2."}}, "run_times": {"this_property": ["Our DFT code, r²SCAN single point (14 atoms, 36 k-points): 6 s on 4 vCPUs (Intel Xeon).", "Our DFT code, HSE06 single point with band energies (14 atoms, 36 k-points, bands at 1 k-point): 27 s on 16 vCPUs (Intel Xeon).", "Our DFT code, r²SCAN single point with band energies (14 atoms, 81 k-points, bands at 4 k-points): 6 s on 4 vCPUs (Intel Xeon).", "Our DFT code, r²SCAN DFPT Γ-point phonons, permittivity and Born charges with their ground state (14 atoms, 36 k-points, further k-points of its own for the field's response): 22 s on 16 vCPUs (AMD EPYC).", "pydefect, finite-size charge corrections, 16 runs: 2 to 3 s each on 4 vCPUs, summing to 39 s.", "Its runs, timed or not, include those on the perfect crystal, and the semilocal search for the defect's structures."]}}